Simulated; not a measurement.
{"formula": "CdZnTe2", "space_group": "R3m", "property": "second-order optical susceptibility", "method": {"name": "r²SCAN perturbation theory to third order, for the electrons at low frequency with the ions held, on the structure from r²SCAN+rVV10", "program": "The DFT code, with our own scripts for the figures over directions", "known_error": "In our tests on CdTe, ZnGeP₂, GaAs and ZnO, whose gaps in r²SCAN are under 1.5 eV, the largest entries were 1.2, 1.2, 1.35 and 3.2 times those measured with infrared light (ZnO's by Zu et al., arXiv:2304.14532), and a smaller entry was far rougher."}, "notes": ["The response has local fields but no excitons, and keeps r²SCAN's own gap, which is about 1.3 eV on its k-mesh, though a mesh can miss the band edges.", "d is half of χ⁽²⁾, in Voigt's notation with x along a and z along c. Symmetry, and Kleinman's at low frequency, gives the entries that aren't listed, and all change sign in the inverted crystal.", "A powder's d is Kurtz and Perry's root mean square over orientations, which ignores phase matching. The largest d is a size, without its sign.", "The values leave out spin–orbit coupling.", "The remaining notes are on the crystal's structure and ground state.", "The gap in r²SCAN+rVV10 is typically 20 to 30% too narrow, by our tests.", "With spin–orbit coupling a gap in r²SCAN+rVV10 is usually too narrow, so it needn't be nearer the real one than the gap without."], "values": {"powder_d_pm_per_V": 52.6, "largest_d_with_pump_and_harmonic_polarised_alike_pm_per_V": 85.3, "light_polarised_for_that_d": "along c", "d_pm_per_V": {"d33": 85.3, "d22": -48.5, "d31": -32.5}, "refractive_indices_for_light_polarised": {"across c": 2.778, "along c": 2.792}, "miller_ratio_pm_per_V": 0.172}, "structure": {"cell": {"a": 4.446, "c": 21.933}, "sites": [["Cd", "3a", 0, 0, 0], ["Zn", "3a", 0, 0, 0.4977], ["Te", "3a", 0, 0, 0.128], ["Te", "3a", 0, 0, 0.6176]], "relaxed_in": "r²SCAN+rVV10", "starting_structure": "a calculated one from the Alexandria database"}, "ground_state": {"method": "r²SCAN+rVV10", "program": "dft", "energy_above_hull_meV_per_atom": 21, "magnetic_order": "none"}, "notes_on_the_results": {"notes": ["Miller's ratio is the powder's d over the cube of the mean linear susceptibility. The run bounds its own numerical error at 0.04 pm/V in an entry of d.", "The remaining notes are on the crystal's structure and ground state.", "Another structure of this formula, one from the Materials Project in space group I-42d, lies 18 meV per atom below the crystal."]}, "run_times": {"this_property": ["r²SCAN DFPT Raman tensors and χ⁽²⁾ with their ground state (4 atoms, 5×5×5 k-mesh, 12×12×12 k-mesh for the density and further k-points of its own for the field's response): 3.5 min on 16 vCPUs (AMD EPYC)."]}}